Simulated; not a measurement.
{"material": "NiAl(110) on V-ended V₂AlC(0001) (211 MAX structure)", "family": "metal films on conducting carbides and nitrides", "design": {"metal": "NiAl(110)", "substrate": "V2AlC(0001):V"}, "interface": "NiAl(110) on V-ended V₂AlC(0001) (211 MAX structure)", "metal_structure": "caesium chloride", "model": "A clean film on a clean face, at 0 K. It is strained to a common cell with at least six of its atoms to a layer, and never to a smaller one or a multiple of that, even where the two lattices match, so it usually meets the face at many different sites. The work of adhesion is the work to part them, or twice the metal's surface energy if that is less. The contact angle follows from it by the Young–Dupré equation.", "method": "r²SCAN+rVV10 with PAW at 450 eV, in the DFT code. The learned potential PET-MAD searched for the face's reconstruction and the film's placing, and DFT relaxed the lowest that it found, with the ceramic's lower half held and the film's outer layers rigid. There is no dipole correction. Each material's crystal and surface energy, and an insulator's band edges, were calculated once beforehand, and aren't among this design's timed runs.", "check_against_measurements": {"summary": "The work of adhesion was compared with published wetting, mostly read at second hand (Samsonov 1980, Xiao 1996, Nicholas 1998, Frage 2002, and others). Nearly all is of liquid drops, whose works were divided by 0.78, the median ratio of the liquids' measured tensions to the calculated surface energies. Only six pairs on these crystals were scored, too few for a verdict. Changes between Ag, Cu, Co and Ni on TiN were 0.89 J/m² off, against 1.68 for predicting none. The one change of substrate was 2.7 J/m² off, against a single doubtful angle for Co on ZrN, so the least change is supported only for a change of metal. On TiN and TiC, Ag, Cu, Co and Sn came out 0.5 to 1.2 J/m² too high. Pairs that reacted in the laboratory or were disputed were left out, though some are allowed here, such as Co on TiC. The angle was not scored, and the height is unchecked. Those six are all on the rock salt structure. Two that were found later, Cu on Mo₂C and Ag on Ti₂SnC, were missed by 0.1 and 0.2 J/m². The second was calculated to wet fully, so its value is just twice silver's surface energy. The other structures are unchecked, as are films of Sb, Bi and compounds.", "properties": {"work of adhesion": {"bar": "missed, with an error in a change of 1.30 J/m² where at most 0.45 was allowed, on 4 independent changes where 8 were needed", "least_change_taken_as_resolved": "1.5 J/m²"}}}, "warnings": ["This face's ending names its highest atoms, or an ionic crystal's highest cation, which needn't make up its whole outer plane.", "The film is perfectly ordered, and none of its elements is let gather at a face. Its contact angle is only formal."], "work_of_adhesion_J_per_m2": 4.0, "work_to_part_J_per_m2": 4.44, "work_to_part_before_sides_relax_J_per_m2": 4.86, "work_to_part_by_PET_MAD_J_per_m2": 4.06, "given_back_as_sides_relax_J_per_m2": {"film": 0.31, "ceramic": 0.11}, "contact_angle_degrees": 0, "metal_surface_energy_J_per_m2": 2.0, "ceramic_surface_energy_mean_of_both_faces_J_per_m2": 2.72, "first_layer_above_highest_ceramic_atom_angstrom": 2.14, "first_layer_to_nearest_ceramic_atom": {"Al–Al": {"least_angstrom": 6.67, "mean_angstrom": 6.72, "film_atoms": 6, "film_atoms_near_the_least": 6, "near_means_within_angstrom": 0.35}, "Al–V": {"least_angstrom": 2.5, "mean_angstrom": 2.57, "film_atoms": 6, "film_atoms_near_the_least": 6, "near_means_within_angstrom": 0.35}, "Al–C": {"least_angstrom": 3.36, "mean_angstrom": 3.47, "film_atoms": 6, "film_atoms_near_the_least": 6, "near_means_within_angstrom": 0.35}, "Ni–Al": {"least_angstrom": 6.63, "mean_angstrom": 6.67, "film_atoms": 6, "film_atoms_near_the_least": 6, "near_means_within_angstrom": 0.35}, "Ni–V": {"least_angstrom": 2.34, "mean_angstrom": 2.45, "film_atoms": 6, "film_atoms_near_the_least": 6, "near_means_within_angstrom": 0.35}, "Ni–C": {"least_angstrom": 3.34, "mean_angstrom": 3.45, "film_atoms": 6, "film_atoms_near_the_least": 6, "near_means_within_angstrom": 0.35}}, "in_the_top_angstrom_of_a_cell_of_the_bare_face": "1 V", "area_angstrom2": 71.8, "film_principal_strains": [0.0288, 0.008], "angle_as_laid_between_film_shortest_in_plane_bond_and_face_shortest_repeat_degrees": 19.1, "k_mesh": [5, 2, 1], "crystals": ["V₂AlC is indexed in P63/mmc, with a = 2.880 Å, c = 13.098 Å, as DFT relaxed it. It started from the Materials Project's entry mp-1025497, which PET-MAD relaxed first.", "NiAl is indexed in Pm-3m, with a = 2.857 Å, as DFT relaxed it. It started from the Crystallography Open Database's entry 9008802, which PET-MAD relaxed first."], "structure_relaxed_by_PET_MAD": {"cell_angstrom": [[-0.0, 4.988, 0.0], [-14.4, 0.0, 0.0], [0.0, 0.0, 30.261]], "elements": ["Al", "Al", "Al", "Al", "Al", "Al", "Al", "Al", "Al", "Al", "V", "V", "V", "V", "V", "V", "V", "V", "V", "V", "C", "C", "C", "C", "C", "C", "C", "C", "C", "C", "V", "V", "V", "V", "V", "V", "V", "V", "V", "V", "Al", "Al", "Al", "Al", "Al", "Al", "Al", "Al", "Al", "Al", "V", "V", "V", "V", "V", "V", "V", "V", "V", "V", "C", "C", "C", "C", "C", "C", "C", "C", "C", "C", "V", "V", "V", "V", "V", "V", "V", "V", "V", "V", "Al", "Al", "Al", "Al", "Al", "Al", "Ni", "Ni", "Ni", "Ni", "Ni", "Ni", "Al", "Al", "Al", "Al", "Al", "Al", "Ni", "Ni", "Ni", "Ni", "Ni", "Ni", "Al", "Al", "Al", "Al", "Al", "Al", "Ni", "Ni", "Ni", "Ni", "Ni", "Ni", "Al", "Al", "Al", "Al", "Al", "Al", "Ni", "Ni", "Ni", "Ni", "Ni", "Ni"], "positions_angstrom": [[-11.519, 1.662, 5.5], [-12.959, 4.156, 5.5], [-8.639, 1.662, 5.5], [-10.079, 4.156, 5.5], [-5.759, 1.662, 5.5], [-7.199, 4.156, 5.5], [-2.879, 1.662, 5.5], [-4.319, 4.156, 5.5], [-14.399, 1.662, 5.5], [-1.439, 4.156, 5.5], [-10.08, 0.832, 7.651], [-11.52, 3.326, 7.651], [-7.2, 0.832, 7.651], [-8.64, 3.326, 7.651], [-4.32, 0.832, 7.651], [-5.76, 3.326, 7.651], [-1.44, 0.832, 7.651], [-2.88, 3.326, 7.651], [-12.96, 0.832, 7.651], [-0.0, 3.326, 7.651], [-11.52, 4.988, 8.779], [-12.96, 2.494, 8.779], [-8.64, 4.988, 8.779], [-10.08, 2.494, 8.779], [-5.76, 4.988, 8.779], [-7.2, 2.494, 8.779], [-2.88, 4.988, 8.779], [-4.32, 2.494, 8.779], [-0.0, 4.988, 8.779], [-1.44, 2.494, 8.779], [-11.52, 1.663, 9.905], [-12.96, 4.157, 9.905], [-8.64, 1.663, 9.905], [-10.08, 4.157, 9.905], [-5.76, 1.663, 9.905], [-7.2, 4.157, 9.905], [-2.88, 1.663, 9.905], [-4.32, 4.157, 9.905], [0.0, 1.663, 9.905], [-1.44, 4.157, 9.905], [-10.088, 0.838, 12.063], [-11.53, 3.334, 12.07], [-7.194, 0.824, 12.067], [-8.643, 3.327, 12.063], [-4.314, 0.819, 12.078], [-5.754, 3.312, 12.073], [-1.438, 0.83, 12.086], [-2.877, 3.317, 12.08], [-12.969, 0.834, 12.078], [0.0, 3.324, 12.082], [-11.539, 1.682, 14.251], [-12.962, 4.173, 14.277], [-8.635, 1.658, 14.224], [-10.082, 4.174, 14.231], [-5.735, 1.626, 14.254], [-7.198, 4.133, 14.229], [-2.879, 1.659, 14.273], [-4.322, 4.122, 14.267], [0.003, 1.667, 14.278], [-1.429, 4.145, 14.274], [-11.53, 5.033, 15.385], [-12.929, 2.522, 15.415], [-8.654, 4.982, 15.357], [-10.062, 2.517, 15.319], [-5.74, 4.942, 15.39], [-7.221, 2.444, 15.338], [-2.875, 4.976, 15.365], [-4.332, 2.463, 15.427], [0.001, 4.982, 15.412], [-1.447, 2.5, 15.425], [-10.084, 0.901, 16.451], [-11.409, 3.392, 16.481], [-7.189, 0.741, 16.446], [-8.639, 3.32, 16.513], [-4.287, 0.782, 16.541], [-5.864, 3.256, 16.483], [-1.445, 0.827, 16.512], [-2.918, 3.344, 16.52], [-13.0, 0.876, 16.543], [0.024, 3.297, 16.527], [-2.682, 4.991, 18.742], [-0.215, 6.628, 18.723], [-4.9, 8.518, 18.794], [-9.772, 4.684, 18.687], [-7.59, 6.895, 18.693], [-12.404, 8.135, 18.796], [-2.595, 7.396, 18.736], [-0.336, 4.212, 18.748], [-5.269, 6.103, 18.672], [-10.057, 7.24, 18.691], [-7.263, 4.354, 18.663], [-12.076, 5.572, 18.702], [-3.88, 6.647, 20.723], [-1.46, 8.295, 20.746], [-6.254, 5.053, 20.745], [-11.069, 6.567, 20.76], [-8.66, 8.297, 20.726], [-13.445, 4.962, 20.729], [-1.456, 5.807, 20.743], [-13.504, 7.453, 20.801], [-3.808, 4.152, 20.81], [-8.666, 5.8, 20.676], [-6.268, 7.557, 20.732], [-11.054, 4.064, 20.74], [-2.66, 4.972, 22.741], [-0.26, 6.635, 22.741], [-5.06, 8.298, 22.741], [-9.86, 4.972, 22.741], [-7.46, 6.635, 22.741], [-12.26, 8.298, 22.741], [-2.66, 7.466, 22.741], [-0.26, 4.141, 22.741], [-5.06, 5.803, 22.741], [-9.86, 7.466, 22.741], [-7.46, 4.141, 22.741], [-12.26, 5.803, 22.741], [-3.86, 6.635, 24.761], [-1.46, 8.298, 24.761], [-6.26, 4.972, 24.761], [-11.06, 6.635, 24.761], [-8.66, 8.298, 24.761], [-13.46, 4.972, 24.761], [-1.46, 5.803, 24.761], [-13.459, 7.466, 24.761], [-3.86, 4.141, 24.761], [-8.66, 5.803, 24.761], [-6.26, 7.466, 24.761], [-11.06, 4.141, 24.761]]}, "structure_relaxed_by_DFT": {"cell_angstrom": [[-0.0, 4.988, 0.0], [-14.4, 0.0, 0.0], [0.0, 0.0, 30.261]], "elements": ["Al", "Al", "Al", "Al", "Al", "Al", "Al", "Al", "Al", "Al", "V", "V", "V", "V", "V", "V", "V", "V", "V", "V", "C", "C", "C", "C", "C", "C", "C", "C", "C", "C", "V", "V", "V", "V", "V", "V", "V", "V", "V", "V", "Al", "Al", "Al", "Al", "Al", "Al", "Al", "Al", "Al", "Al", "V", "V", "V", "V", "V", "V", "V", "V", "V", "V", "C", "C", "C", "C", "C", "C", "C", "C", "C", "C", "V", "V", "V", "V", "V", "V", "V", "V", "V", "V", "Al", "Al", "Al", "Al", "Al", "Al", "Ni", "Ni", "Ni", "Ni", "Ni", "Ni", "Al", "Al", "Al", "Al", "Al", "Al", "Ni", "Ni", "Ni", "Ni", "Ni", "Ni", "Al", "Al", "Al", "Al", "Al", "Al", "Ni", "Ni", "Ni", "Ni", "Ni", "Ni", "Al", "Al", "Al", "Al", "Al", "Al", "Ni", "Ni", "Ni", "Ni", "Ni", "Ni"], "positions_angstrom": [[-11.519, 1.662, 5.5], [-12.959, 4.156, 5.5], [-8.639, 1.662, 5.5], [-10.079, 4.156, 5.5], [-5.759, 1.662, 5.5], [-7.199, 4.156, 5.5], [-2.879, 1.662, 5.5], [-4.319, 4.156, 5.5], [-14.399, 1.662, 5.5], [-1.439, 4.156, 5.5], [-10.08, 0.832, 7.651], [-11.52, 3.326, 7.651], [-7.2, 0.832, 7.651], [-8.64, 3.326, 7.651], [-4.32, 0.832, 7.651], [-5.76, 3.326, 7.651], [-1.44, 0.832, 7.651], [-2.88, 3.326, 7.651], [-12.96, 0.832, 7.651], [-0.0, 3.326, 7.651], [-11.52, 4.988, 8.779], [-12.96, 2.494, 8.779], [-8.64, 4.988, 8.779], [-10.08, 2.494, 8.779], [-5.76, 4.988, 8.779], [-7.2, 2.494, 8.779], [-2.88, 4.988, 8.779], [-4.32, 2.494, 8.779], [-0.0, 4.988, 8.779], [-1.44, 2.494, 8.779], [-11.52, 1.663, 9.905], [-12.96, 4.157, 9.905], [-8.64, 1.663, 9.905], [-10.08, 4.157, 9.905], [-5.76, 1.663, 9.905], [-7.2, 4.157, 9.905], [-2.88, 1.663, 9.905], [-4.32, 4.157, 9.905], [0.0, 1.663, 9.905], [-1.44, 4.157, 9.905], [-10.087, 0.838, 12.042], [-11.528, 3.332, 12.05], [-7.186, 0.826, 12.048], [-8.638, 3.329, 12.043], [-4.305, 0.819, 12.062], [-5.749, 3.312, 12.056], [-1.434, 0.829, 12.066], [-2.871, 3.318, 12.061], [-12.966, 0.832, 12.058], [0.006, 3.323, 12.062], [-11.528, 1.679, 14.203], [-12.957, 4.174, 14.232], [-8.631, 1.657, 14.179], [-10.079, 4.176, 14.188], [-5.73, 1.628, 14.214], [-7.195, 4.135, 14.195], [-2.873, 1.66, 14.233], [-4.311, 4.126, 14.225], [0.014, 1.666, 14.231], [-1.425, 4.145, 14.233], [-11.522, 5.028, 15.343], [-12.92, 2.519, 15.363], [-8.651, 4.986, 15.322], [-10.055, 2.516, 15.274], [-5.733, 4.938, 15.355], [-7.219, 2.446, 15.292], [-2.867, 4.976, 15.316], [-4.323, 2.466, 15.393], [0.006, 4.985, 15.369], [-1.432, 2.498, 15.384], [-10.078, 0.902, 16.402], [-11.409, 3.374, 16.425], [-7.183, 0.759, 16.399], [-8.637, 3.313, 16.456], [-4.278, 0.775, 16.503], [-5.858, 3.251, 16.43], [-1.45, 0.818, 16.453], [-2.901, 3.348, 16.48], [-12.984, 0.874, 16.495], [0.032, 3.308, 16.477], [-2.696, 4.985, 18.677], [-0.229, 6.641, 18.665], [-4.901, 8.523, 18.72], [-9.767, 4.656, 18.608], [-7.631, 6.918, 18.614], [-12.432, 8.157, 18.716], [-2.595, 7.385, 18.681], [-0.357, 4.229, 18.674], [-5.321, 6.114, 18.604], [-10.11, 7.224, 18.598], [-7.25, 4.376, 18.581], [-12.063, 5.584, 18.631], [-3.9, 6.643, 20.628], [-1.468, 8.3, 20.656], [-6.262, 5.058, 20.659], [-11.083, 6.579, 20.679], [-8.674, 8.3, 20.637], [-13.455, 4.975, 20.636], [-1.47, 5.81, 20.666], [-13.515, 7.471, 20.722], [-3.812, 4.143, 20.734], [-8.688, 5.802, 20.595], [-6.286, 7.565, 20.651], [-11.065, 4.071, 20.663], [-2.669, 4.976, 22.646], [-0.269, 6.639, 22.646], [-5.069, 8.302, 22.646], [-9.869, 4.976, 22.646], [-7.469, 6.639, 22.646], [-12.269, 8.302, 22.646], [-2.669, 7.47, 22.646], [-0.269, 4.145, 22.646], [-5.069, 5.807, 22.646], [-9.869, 7.47, 22.646], [-7.469, 4.145, 22.646], [-12.269, 5.807, 22.646], [-3.869, 6.639, 24.666], [-1.469, 8.302, 24.666], [-6.269, 4.976, 24.666], [-11.069, 6.639, 24.666], [-8.669, 8.302, 24.666], [-13.469, 4.976, 24.666], [-1.469, 5.807, 24.666], [-13.469, 7.47, 24.666], [-3.869, 4.145, 24.666], [-8.669, 5.807, 24.666], [-6.269, 7.47, 24.666], [-11.069, 4.145, 24.666]]}, "work_of_adhesion_is_capped": "The calculated work to part is larger than the metal's own work of cohesion, so the work of adhesion is the latter. The work to part is the interface's, and a margin of under about 0.1 J/m² doesn't settle which would break first.", "run_times": ["search of a film's placings with PET-MAD (128 atoms): 70 s on 16 vCPUs (AMD EPYC).", "r²SCAN+rVV10 relaxation of a slab, 5 runs (48 to 128 atoms): 49 to 319 s each on 16 vCPUs (AMD EPYC, Intel Xeon)."]}